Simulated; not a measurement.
{"formula": "Cu2HgGeTeS3", "space_group": "Cm", "property": "phonon spectrum", "method": {"name": "harmonic phonons by finite displacements in r²SCAN", "program": "The DFT code for the forces and phonopy 4.13 for the dynamical matrices, with our own scripts for the force constants, their interpolation and the sums", "known_error": "In our tests of r²SCAN on insulators without moments, the highest optical frequency at Γ, without any longitudinal shift, was typically 1.3% from the measured one (91 crystals) and the entropy at 298 K 1.2% (62), with nine in ten within about 6 and 4%, but one soft polar mode was 30% too low. Those tests had phonopy's usual interpolation, and not this one, which hasn't been tested against measurement. It's least sure for the softest sound waves, which it can make too stiff or too soft, and so for the displacements, above all in layers, chains or molecules."}, "notes": ["The force constants are from frozen waves at 6 distinct wavevectors, on a superlattice that is at least 11 Å across.", "The sums over the modes are given whether or not the crystal survives to each temperature, and leave out anharmonicity and thermal expansion.", "An instability between the calculated wavevectors could be missed, as could a weak one to a uniform strain.", "The Debye temperature is that of a Debye spectrum with the same mean frequency, and can lie far from the usual one, which rests on the sound waves.", "Wavevectors q are in the reciprocal axes of the conventional cell. After ≡ comes the shortest equivalent one.", "The values leave out spin–orbit coupling.", "The remaining notes are on the crystal's structure and ground state.", "r²SCAN puts Cu's and Ag's filled d levels too high, so such a compound's gap is typically 0.6 to 1.1 eV too narrow, and can close."], "caution": "Some of these results are doubtful; see the notes after them.", "structure": {"cell": {"a": 8.054, "b": 8.013, "c": 6.686, "beta": 125.65}, "sites": [["Cu", "4b", 0, 0.223, 0], ["Hg", "2a", 0.4894, 0, 0.4715], ["Ge", "2a", 0.9614, 0, 0.4617], ["Te", "2a", 0.3535, 0, 0.764], ["S", "2a", 0.8818, 0, 0.7364], ["S", "4b", 0.3461, 0.2755, 0.2049]], "relaxed_in": "r²SCAN", "starting_structure": "a calculated one from the Open Quantum Materials Database"}, "values": {"has_imaginary_modes": false, "highest_frequency_cm-1": 361, "optical_frequencies_at_gamma_cm-1": [34, 45, 52, 74, 95, 98, 130, 132, 139, 161, 167, 220, 225, 236, 249, 256, 263, 274, 318, 327, 351], "frequencies_at_zone_boundary_cm-1": {"q = (0, 0, 1/2)": [26, 37, 41, 53, 63, 68, 80, 93, 112, 121, 142, 142, 157, 163, 210, 217, 244, 256, 258, 260, 274, 322, 333, 361], "q = (1, 0, 0) ≡ (0, 1, 0)": [31, 36, 38, 45, 58, 63, 79, 84, 124, 127, 127, 147, 156, 159, 218, 226, 242, 249, 253, 263, 282, 326, 327, 359], "q = (1, 0, 1/2)": [33, 36, 39, 45, 61, 67, 77, 88, 122, 125, 138, 149, 158, 162, 214, 214, 233, 246, 259, 273, 277, 323, 327, 356], "q = (1/2, 1/2, 1/2)": [35, 38, 48, 58, 65, 77, 88, 89, 113, 127, 131, 141, 155, 161, 213, 218, 248, 251, 256, 267, 272, 320, 340, 355], "q = (1/2, 1/2, 0)": [36, 37, 47, 58, 71, 75, 86, 93, 105, 121, 138, 144, 154, 165, 210, 212, 251, 255, 258, 268, 271, 320, 344, 349]}, "dispersion_cm-1": {"(ζ, 0, 0)": {"ζ = 0": [0, 0, 0, 34, 45, 52, 74, 95, 98, 130, 132, 139, 161, 167, 220, 225, 236, 249, 256, 263, 274, 318, 327, 351], "ζ = 1/4*": [22, 25, 37, 39, 57, 62, 74, 94, 97, 131, 133, 139, 162, 165, 211, 223, 245, 252, 256, 264, 272, 321, 329, 351], "ζ = 1/2*": [29, 34, 44, 47, 70, 72, 87, 91, 100, 131, 134, 140, 162, 162, 209, 219, 250, 251, 255, 268, 271, 327, 330, 353], "ζ = 3/4*": [31, 36, 44, 46, 65, 70, 82, 82, 117, 129, 130, 144, 158, 160, 218, 218, 245, 251, 255, 265, 278, 327, 328, 357], "ζ = 1": [31, 36, 38, 45, 58, 63, 79, 84, 124, 127, 127, 147, 156, 159, 218, 226, 242, 249, 253, 263, 282, 326, 327, 359]}, "(0, ζ, 0)": {"ζ = 0": [0, 0, 0, 34, 45, 52, 74, 95, 98, 130, 132, 139, 161, 167, 220, 225, 236, 249, 256, 263, 274, 318, 327, 351], "ζ = 1/4*": [20, 21, 34, 45, 47, 56, 74, 92, 99, 129, 134, 141, 160, 165, 216, 225, 238, 249, 257, 264, 276, 316, 333, 350], "ζ = 1/2*": [33, 34, 38, 48, 63, 68, 82, 86, 99, 127, 135, 146, 156, 163, 214, 224, 241, 251, 257, 266, 279, 317, 338, 351], "ζ = 3/4*": [34, 37, 38, 53, 55, 70, 77, 87, 113, 125, 133, 149, 154, 161, 216, 225, 242, 250, 254, 265, 281, 320, 333, 356], "ζ = 1": [31, 36, 38, 45, 58, 63, 79, 84, 124, 127, 127, 147, 156, 159, 218, 226, 242, 249, 253, 263, 282, 326, 327, 359]}, "(0, 0, ζ)": {"ζ = 0": [0, 0, 0, 34, 45, 52, 74, 95, 98, 130, 132, 139, 161, 167, 220, 225, 236, 249, 256, 263, 274, 318, 327, 351], "ζ = 1/8*": [15, 17, 28, 36, 46, 55, 73, 94, 98, 131, 134, 140, 161, 166, 217, 223, 239, 250, 257, 262, 274, 319, 328, 352], "ζ = 1/4*": [22, 29, 40, 43, 51, 69, 71, 92, 96, 131, 138, 141, 161, 162, 213, 221, 243, 253, 257, 260, 274, 320, 330, 355], "ζ = 3/8*": [25, 35, 41, 50, 59, 69, 81, 94, 99, 128, 141, 142, 158, 162, 211, 218, 244, 257, 258, 259, 274, 321, 332, 359], "ζ = 1/2": [26, 37, 41, 53, 63, 68, 80, 93, 112, 121, 142, 142, 157, 163, 210, 217, 244, 256, 258, 260, 274, 322, 333, 361]}}, "density_of_states": {"bin_width_cm-1": 20, "percent_of_modes": [0, 9, 8, 9, 8, 3, 9, 8, 5, 0, 7, 2, 12, 8, 0, 2, 6, 5, 0]}, "mean_frequency_cm-1": 168, "mean_frequency_by_element_cm-1": {"Cu": 111, "Hg": 57, "Ge": 191, "Te": 123, "S": 250}, "debye_temperature_of_the_mean_frequency_K": 322, "widest_gap_cm-1": 41, "branch_groups": [{"branches": 14, "range_cm-1": [0, 167], "kinetic_energy_percent": {"Cu": 40, "Hg": 21, "Te": 19, "Ge": 12}}, {"branches": 2, "range_cm-1": [208, 226], "kinetic_energy_percent": {"S": 57, "Ge": 24, "Te": 14}}, {"branches": 5, "range_cm-1": [233, 282], "kinetic_energy_percent": {"S": 88}}, {"branches": 3, "range_cm-1": [316, 361], "kinetic_energy_percent": {"S": 75, "Ge": 24}}], "zero_point_energy_meV_per_atom": 31.3, "vibrational_free_energy_meV_per_atom": {"50 K": 30, "100 K": 25, "200 K": 2, "298 K": -31, "600 K": -175, "1000 K": -425}, "vibrational_entropy_J_per_K_mol_atoms": {"50 K": 6.3, "100 K": 14.7, "200 K": 27.8, "298 K": 36.8, "600 K": 53.5, "1000 K": 66.1}, "isochoric_heat_capacity_J_per_K_mol_atoms": {"50 K": 8.8, "100 K": 15.7, "200 K": 21.5, "298 K": 23.2, "600 K": 24.5, "1000 K": 24.8}, "isochoric_specific_heat_at_298_K_J_per_g_K": 0.298, "mean_on_site_force_constant_N_per_m": {"Cu": 57, "Hg": 63, "Ge": 198, "Te": 139, "S": 129}, "rms_displacement_along_one_axis_at_298_K_Å": {"Cu": 0.133, "Hg": 0.151, "Ge": 0.093, "Te": 0.103, "S": 0.103}, "rms_displacement_along_one_axis_at_0_K_Å": {"Cu": 0.054, "Hg": 0.045, "Ge": 0.041, "Te": 0.039, "S": 0.052}, "rms_displacement_by_axis_at_298_K_Å": {"Cu": {"a": 0.132, "b": 0.132, "c": 0.133}, "Hg": {"a": 0.129, "b": 0.171, "c": 0.138}, "Ge": {"a": 0.092, "b": 0.096, "c": 0.091}, "Te": {"a": 0.1, "b": 0.109, "c": 0.108}, "S": {"a": 0.101, "b": 0.104, "c": 0.1}}}, "ground_state": {"method": "r²SCAN", "program": "dft", "energy_above_hull_meV_per_atom": 73, "magnetic_order": "none"}, "notes_on_the_results": {"notes": ["For the interpolation, each force constant is shared among its pair's periodic images, with weights that fall as the seventh power of their distance, and the shares are then adjusted to meet Born and Huang's conditions of rotational invariance and zero stress. That leaves the modes at the superlattice's own wavevectors as they were calculated.", "With so small a gap the electrons are smeared by 0.15 eV, as a metal's are, which can put some of them across it.", "The band gap in r²SCAN is too small for Born charges, so the LO–TO splitting is left out near Γ, and the top of each band of modes may be too low. So may the highest frequency, and any gap between the bands may be too wide or not be real.", "The zone's boundary is listed only where a wave doubles the cell. The softest mode there has 81% of its kinetic energy on Hg, and moves the atoms mostly along b. Hg moves furthest.", "The dispersion's lines are in the reciprocal axes of the conventional cell, and run from Γ up to the wave that doubles the primitive cell. A point with * is interpolated, which is least sure for the lowest branches, and can make a real mode imaginary, or an imaginary one real. Without the LO–TO splitting, its longitudinal modes may be too low at ζ = 0, and any interpolated point is less sure."]}, "run_times": {"this_property": ["r²SCAN single point, 121 runs: from 21 s (8 atoms, 576 k-points) to 2.3 min (16 atoms, 288 k-points) on 16 vCPUs (AMD EPYC), summing to 1.9 h.", "phonopy, phonon spectrum and thermal properties from given force constants (8 atoms): 1 s on 4 vCPUs (Intel Xeon).", "phonopy, phonon spectrum and thermal properties from given force constants (8 atoms): 2 s on 1 vCPU (Intel Xeon).", "phonopy, phonon density of states from given force constants (8 atoms): 1 s on 1 vCPU (Intel Xeon).", "phonopy, phonon dispersion from given force constants (8 atoms): 1 s on 1 vCPU (Intel Xeon).", "Together these used 30 vCPU-hours."]}}